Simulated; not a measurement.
{"formula": "Li2ZrWN4", "space_group": "Pmn2_1", "property": "effective masses", "method": {"name": "r²SCAN without spin–orbit coupling or phonons, as the bare bands' conductivity masses, averaged over each edge's carriers at 300 K", "program": "The DFT code and BoltzTraP2 26.3.1", "known_error": "In our tests against HSE06 with spin–orbit coupling, r²SCAN's mean masses were 8% off for the electrons of 12 semiconductors and 13% off for the holes of nine, which were mostly too light."}, "notes": ["A carrier's mass is the harmonic mean over directions.", "The distance to the next band is the least at one k-point, among the states within 0.1 eV of the edge.", "Spin–orbit coupling on its heavy atoms can change the masses markedly.", "Coordinates of k are in the reciprocal axes of the conventional cell.", "The remaining notes are on the crystal's structure and ground state.", "The gap in r²SCAN is typically 20 to 30% too narrow, by our tests."], "values": {"electron_mass_mₑ": 1.2, "electron_masses_by_direction_mₑ": {"along c": 0.75, "along a": 1.1, "along b": 3.3}, "electron_density_of_states_mass_mₑ": 2.6, "effective_density_of_conduction_states_at_300_K_per_cm3": 1.1e+20, "conduction_bottom_at": "near k = (0, 0.09, 0.24)", "distance_to_the_next_conduction_band_eV": 0.17, "hole_mass_mₑ": 1.7, "hole_masses_by_direction_mₑ": {"along c": 1.0, "along a": 2.2, "along b": 2.8}, "hole_density_of_states_mass_mₑ": 4.6, "effective_density_of_valence_states_at_300_K_per_cm3": 2.5e+20, "valence_top_at": "zone-boundary point k = (0.5, 0, 0.5)", "distance_to_the_next_valence_band_eV": 0.0}, "structure": {"cell": {"a": 6.884, "b": 6.413, "c": 4.386}, "sites": [["Li", "4b", 0.2434, 0.1478, 0], ["Zr", "2a", 0, 0.6646, 0.0015], ["W", "2a", 0, 0.3174, 0.458], ["N", "2a", 0, 0.3345, 0.0351], ["N", "2a", 0, 0.6121, 0.5109], ["N", "4b", 0.2371, 0.1756, 0.5178]], "relaxed_in": "r²SCAN", "starting_structure": "a calculated one from the Alexandria database"}, "ground_state": {"method": "r²SCAN", "program": "dft", "energy_above_hull_meV_per_atom": 15, "magnetic_order": "none"}, "notes_on_the_results": {"notes": ["Two bands meet at the valence top, to within 5 meV."]}, "run_times": {"this_property": ["r²SCAN single point with band energies, 2 runs (16 atoms, 48 k-points): 12 s (bands at 2 k-points) and 23 s (bands at 60 k-points) on 4 vCPUs (Intel Xeon).", "r²SCAN single point with band energies, 5 runs (16 atoms, 48 k-points): from 9 s (bands at 276 k-points) to 39 s (bands at 320 k-points) on 16 vCPUs, summing to 97 s.", "BoltzTraP2, band interpolation and Boltzmann transport (16 atoms, 7 bands, 652 irreducible k-points): 22 s on 4 vCPUs (Intel Xeon).", "Together these used 30 vCPU-minutes."]}}